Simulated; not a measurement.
{"formula": "CaSnO3", "space_group": "Pnma", "property": "refractive index and optical absorption", "method": {"name": "r²SCAN by independent particles, moved to HSE06's gap, without excitons, local fields, phonons or spin–orbit coupling", "program": "dft", "known_error": "In our tests on 54 crystals with direct gaps over 1.2 eV, it missed the refractive index measured below the gap by 3% on average, while Abbe numbers were about a quarter too high, and absorption near the edge was often only half the measured."}, "notes": ["The remaining notes are on the crystal's structure and ground state.", "The gap in r²SCAN is typically 20 to 30% too narrow, by our tests."], "values": {"refractive_index_at_long_wavelengths": 1.92, "electronic_permittivity": 3.68, "refractive_index_at_589_nm": 1.95, "refractive_index_at_589_nm_by_polarisation": {"along a": 1.95, "along b": 1.95, "along c": 1.96}, "birefringence_at_long_wavelengths": 0.012, "birefringence_at_589_nm": 0.012, "abbe_number": 36, "onset_of_direct_absorption_at_1_per_μm_eV": 4.41, "onset_above_band_gap_eV": 0.22, "onset_of_direct_absorption_at_10_per_μm_eV": 4.88, "direct_absorption_at_589_nm_per_μm": 0, "efficiency_of_an_ideal_solar_cell_0.5_μm_thick_by_direct_absorption_percent": 0.0}, "structure": {"cell": {"a": 5.684, "b": 7.894, "c": 5.513}, "sites": [["Ca", "4c", 0.0533, 0.25, 0.4859], ["Sn", "4a", 0, 0, 0], ["O", "4c", 0.4615, 0.25, 0.6034], ["O", "8d", 0.2012, 0.5542, 0.6978]], "relaxed_in": "r²SCAN", "starting_structure": "a measured one from the Crystallography Open Database"}, "measured": ["The measured optical gap is 4.44 eV, at an unstated temperature, taken here to be of the form with space group Pnma (quoted by Lee et al., arXiv:1707.09778, 2017).", "A measured optical gap includes the effect of vibrations, which usually narrow it, by as much as 1 eV in the widest gaps. The exciton's binding lowers it too, and only some calculations include that. It can lie above a calculated one where the gap is indirect or forbidden, or where it is read from a Tauc plot, which depends on the kind of transition that is assumed."], "ground_state": {"method": "r²SCAN", "program": "dft", "energy_above_hull_meV_per_atom": 0, "magnetic_order": "none"}, "notes_on_the_results": {"notes": ["Every transition is moved up by 0.92 eV, which makes the least direct gap 4.29 eV, as in HSE06. The band gap in HSE06 is 4.19 eV, and without phonons nothing is absorbed between the two.", "The transition across r²SCAN's least direct gap, at Γ, is forbidden or nearly so: its Kane energy 2|p|²/m is under 0.01 eV. The first transition at that point whose mean Kane energy is 1 eV or more lies 0.08 eV higher.", "Some polarisation reaches 1 per μm at 4.37 eV, and at 4.52 eV all of them do, a spread of 0.15 eV. By axis, it is first reached at 4.44 eV along a, 4.37 eV along b and 4.52 eV along c.", "Up to 11 eV, the mean ε₂, smoothed, has a peak of 5.2 at 9.3 eV.", "The onsets share the error of HSE06's gap. In our tests on crystals other than halides to which it gave 4 to 6 eV, HSE06 missed 14 measured band gaps by 0.4 eV on average, nearly always too narrow, and 28 edges of absorption by as much, either way."]}, "run_times": {"this_property": ["HSE06 single point with band energies (20 atoms, 24 k-points, bands at 3 k-points): 62 s on 16 vCPUs (AMD EPYC).", "r²SCAN single point with independent-particle optics, 2 runs (20 atoms, 72 k-points): 13 s (1 k-point for the optics, 51 empty bands) and 5.2 min (76 empty bands) on 4 vCPUs (AMD EPYC).", "Together these used 38 vCPU-minutes."]}}